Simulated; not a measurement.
{"material": "amorphous La₀.₇Ba₀.₃O₁.₃₅ on Si", "family": "amorphous insulators on silicon, germanium and other cubic channels", "design": {"channel": "Si", "host": "La", "guest": "Ba", "share": 0.3, "nitrogen": 0}, "what": "one periodic stack of amorphous La₀.₇Ba₀.₃O₁.₃₅ and Si(001), with two interfaces", "formula": "Ba13La30O74Si88", "method": "A stack is periodic, with two abrupt interfaces on Si(001), and has no native oxide, interlayer, hydrogen or fixed charge. The insulator has just enough extra anions to take the electrons of the faces' cut bonds. The insulator was melted and quenched between the faces by the learned potential PET-MAD, with every mass set to 25 u, under restraints that keep the channel whole, its back bonds free of anions, the anions apart and the film unpolarised. Then r²SCAN relaxed it for up to about eight steps at one k-point, with the channel's inner planes held, and lined up the two sides by the potentials at their atoms. The insulator's edges are medians over 6 cells of the glass alone, which PET-MAD quenched and r²SCAN relaxed. They are from PBE0 with 1/ε∞ of exact exchange, in one snapshot of PET-MAD's zero-point and 300 K vibrations. The channel's edges are HSE06's at r²SCAN's lattice, with the valence edge raised as spin–orbit coupling raises r²SCAN's. The code is our DFT code, but for the channel's lattice and spin–orbit shift and the glass's ε∞, which are VASP's.", "check_against_measurements": {"summary": "This method failed its check, against internal photoemission from one group on 12 channels and photoemission from seven groups on silicon. Between channels, a change in the insulator's conduction edge over the channel's valence edge was 0.68 eV off (root mean square), where 0.5 was allowed and predicting no change gives 0.70. A change of insulator was 0.69 eV off for electrons, against 0.64, and 0.87 for holes, against 0.92. Without silica, both were about twice as far off as predicting no change. Against internal photoemission, the conduction edges of insulators other than silica lay 0.5 eV too low on silicon, on average, and 0.5 eV too high on germanium. Barriers for holes were 0.7 eV too high on average, and Al₂O₃'s and HfO₂'s on silicon 0.9 to 2.3 eV too high. Nine of the alloy channels weren't compared, SiGe among them. The channel's gap, which the barrier for electrons subtracts, is unchecked, as are the density, the permittivity and the bonds.", "properties": {}}, "caveats": ["The potential feels no long-range field, and it sets where the ions near the interface end up, and so the interface's dipole. Melting eight pairs again in r²SCAN moved their mean barriers by up to 0.7 eV, and the standard errors leave that out.", "A stack has a gap if r²SCAN gives it over 0.3 eV at its one k-point. The others are averaged in, and the mean is unsound if they are the majority.", "By our own rule, a cell is partly crystallised if its cations' strongest Bragg peak is over half a perfect crystal's. Glassy ones have 0.15 to 0.4 of it, and some lie between.", "The hybrid's gaps of these glasses can miss those of real films by about 2 eV either way. Silica's is 9.9 eV against a measured 8.9 (Afanas'ev and Stesmans, 2000)."], "against_photoemission": "This very pair wasn't compared. In the check's AlLaO₃ on Si, the insulator's conduction edge over the channel's valence edge is within 0.1 eV of one group's measured value, and the barrier for holes is 0.36 eV above what follows from that group's gap of the insulator. In the check's LaLuO₃ on Si, the insulator's conduction edge over the channel's valence edge is 0.12 eV below one group's measured value, and the barrier for holes is 0.21 eV above what follows from that group's gap of the insulator. In the check's LaScO₃ on Si, the insulator's conduction edge over the channel's valence edge is 0.18 eV below one group's measured value, and the barrier for holes is within 0.1 eV of what follows from that group's gap of the insulator. This design may miss by another amount.", "this_stack": {"electron_barrier_ev": 0.519, "hole_barrier_ev": 3.022, "r2scan_gap_at_one_k_point_ev": 0.991}, "mean_of_all_stacks": {"electron_barrier_ev": 1.334, "hole_barrier_ev": 2.207, "percent_with_a_gap": 90.0}, "partly_crystallised": false, "strongest_bragg_peak_of_the_cations": 0.371, "mean_atom_of_the_channel_faces": {"bonds_to_insulator_anions": 2.125, "bonds_to_insulator_cations": 0.0, "bonds_along_the_face": 0.0, "share_with_under_four_bonds": 0.0}, "largest_force_left_ev_angstrom": 0.105, "quench_ps": 13.8, "structure_from_learned_potential": {"lattice_angstrom": [[10.88, 0.0, 0.0], [0.0, 10.88, 0.0], [0.0, 0.0, 34.309]], "sites_fractional": [["Si", 0.9871, 0.98, 0.4001], ["Si", 0.2828, 0.2808, 0.3957], ["Si", 0.0203, 0.5369, 0.3957], ["Si", 0.2397, 0.7269, 0.3961], ["Si", 0.5256, 0.0173, 0.3978], ["Si", 0.7267, 0.2406, 0.3978], ["Si", 0.5037, 0.5021, 0.3957], ["Si", 0.724, 0.7277, 0.397], ["Si", 0.1252, 0.3798, 0.359], ["Si", 0.3756, 0.1226, 0.3586], ["Si", 0.1303, 0.8779, 0.359], ["Si", 0.3743, 0.6201, 0.3557], ["Si", 0.628, 0.3782, 0.356], ["Si", 0.8742, 0.123, 0.3604], ["Si", 0.6304, 0.8793, 0.3575], ["Si", 0.8748, 0.6336, 0.3566], ["Si", 0.999, 0.2503, 0.3195], ["Si", 0.2513, 0.0003, 0.3179], ["Si", 0.0032, 0.756, 0.3177], ["Si", 0.2485, 0.4989, 0.3165], ["Si", 0.5013, 0.2492, 0.3177], ["Si", 0.7533, 0.0029, 0.3174], ["Si", 0.4996, 0.7527, 0.3181], ["Si", 0.7546, 0.5018, 0.3172], ["Si", 0.125, 0.125, 0.2775], ["Si", 0.375, 0.375, 0.2775], ["Si", 0.125, 0.625, 0.2775], ["Si", 0.375, 0.875, 0.2775], ["Si", 0.625, 0.125, 0.2775], ["Si", 0.875, 0.375, 0.2775], ["Si", 0.625, 0.625, 0.2775], ["Si", 0.875, 0.875, 0.2775], ["Si", 0.0, 0.0, 0.2378], ["Si", 0.25, 0.25, 0.2378], ["Si", 0.0, 0.5, 0.2378], ["Si", 0.25, 0.75, 0.2378], ["Si", 0.5, 0.0, 0.2378], ["Si", 0.75, 0.25, 0.2378], ["Si", 0.5, 0.5, 0.2378], ["Si", 0.75, 0.75, 0.2378], ["Si", 0.125, 0.375, 0.1982], ["Si", 0.375, 0.125, 0.1982], ["Si", 0.125, 0.875, 0.1982], ["Si", 0.375, 0.625, 0.1982], ["Si", 0.625, 0.375, 0.1982], ["Si", 0.875, 0.125, 0.1982], ["Si", 0.625, 0.875, 0.1982], ["Si", 0.875, 0.625, 0.1982], ["Si", 0.0, 0.25, 0.1586], ["Si", 0.25, 0.0, 0.1586], ["Si", 0.0, 0.75, 0.1586], ["Si", 0.25, 0.5, 0.1586], ["Si", 0.5, 0.25, 0.1586], ["Si", 0.75, 0.0, 0.1586], ["Si", 0.5, 0.75, 0.1586], ["Si", 0.75, 0.5, 0.1586], ["Si", 0.125, 0.125, 0.1189], ["Si", 0.375, 0.375, 0.1189], ["Si", 0.125, 0.625, 0.1189], ["Si", 0.375, 0.875, 0.1189], ["Si", 0.625, 0.125, 0.1189], ["Si", 0.875, 0.375, 0.1189], ["Si", 0.625, 0.625, 0.1189], ["Si", 0.875, 0.875, 0.1189], ["Si", 0.9981, 0.0007, 0.079], ["Si", 0.2492, 0.2524, 0.0788], ["Si", 0.9998, 0.5011, 0.0794], ["Si", 0.2503, 0.7496, 0.079], ["Si", 0.4998, 0.9981, 0.0786], ["Si", 0.7468, 0.2524, 0.0797], ["Si", 0.5011, 0.4947, 0.0782], ["Si", 0.7523, 0.7503, 0.0779], ["Si", 0.1239, 0.3779, 0.0393], ["Si", 0.3739, 0.1268, 0.0398], ["Si", 0.1246, 0.8771, 0.0398], ["Si", 0.3711, 0.6173, 0.0396], ["Si", 0.6298, 0.3747, 0.0366], ["Si", 0.8702, 0.1275, 0.041], ["Si", 0.6231, 0.8712, 0.0377], ["Si", 0.8774, 0.6228, 0.0381], ["Si", 0.974, 0.2742, 0.0031], ["Si", 0.2702, 0.9812, 0.0013], ["Si", 0.022, 0.7322, 0.0007], ["Si", 0.2284, 0.5168, 0.9974], ["Si", 0.519, 0.226, 0.0001], ["Si", 0.7296, 0.0218, 0.0008], ["Si", 0.5191, 0.7144, 0.0022], ["Si", 0.7601, 0.4989, 0.9952], ["Ba", 0.0191, 0.2771, 0.4548], ["La", 0.5141, 0.0296, 0.5584], ["La", 0.0487, 0.6481, 0.7042], ["O", 0.8645, 0.8843, 0.5154], ["Ba", 0.7163, 0.7649, 0.9293], ["O", 0.0414, 0.8475, 0.5928], ["La", 0.7305, 0.577, 0.6569], ["La", 0.4938, 0.7499, 0.8359], ["Ba", 0.4839, 0.279, 0.4694], ["La", 0.4296, 0.6108, 0.7452], ["O", 0.2239, 0.0237, 0.9567], ["O", 0.629, 0.5918, 0.72], ["O", 0.0379, 0.0553, 0.438], ["O", 0.4714, 0.8096, 0.534], ["O", 0.6266, 0.243, 0.7916], ["O", 0.6354, 0.3619, 0.8863], ["La", 0.4977, 0.7217, 0.4682], ["O", 0.3724, 0.8785, 0.9918], ["O", 0.1029, 0.1544, 0.889], ["O", 0.319, 0.7549, 0.7848], ["O", 0.5278, 0.5365, 0.8043], ["O", 0.3106, 0.0032, 0.5948], ["O", 0.5162, 0.508, 0.4444], ["O", 0.9026, 0.8713, 0.4183], ["La", 0.6674, 0.3901, 0.7434], ["O", 0.6971, 0.1236, 0.5307], ["La", 0.7175, 0.5203, 0.8475], ["O", 0.0391, 0.4228, 0.7267], ["La", 0.2311, 0.3268, 0.7221], ["O", 0.2705, 0.4621, 0.9551], ["O", 0.6057, 0.5796, 0.5101], ["O", 0.7289, 0.7326, 0.4463], ["O", 0.9222, 0.1781, 0.5929], ["La", 0.7564, 0.5206, 0.4691], ["La", 0.8633, 0.9704, 0.5744], ["O", 0.6153, 0.139, 0.4102], ["Ba", 0.8769, 0.3127, 0.9098], ["O", 0.5117, 0.2406, 0.5875], ["La", 0.3187, 0.5345, 0.6362], ["O", 0.0141, 0.8481, 0.8784], ["O", 0.8401, 0.7594, 0.7021], ["Ba", 0.9406, 0.2941, 0.6636], ["O", 0.6317, 0.6102, 0.9976], ["Ba", 0.2662, 0.997, 0.4622], ["O", 0.123, 0.6389, 0.4115], ["O", 0.6121, 0.6271, 0.3934], ["O", 0.2057, 0.3336, 0.7965], ["Ba", 0.5905, 0.1292, 0.9025], ["O", 0.7522, 0.5137, 0.9464], ["O", 0.3546, 0.229, 0.8739], ["Ba", 0.2806, 0.2314, 0.5758], ["Ba", 0.1239, 0.0031, 0.6437], ["Ba", 0.5151, 0.2228, 0.6607], ["O", 0.974, 0.7845, 0.9591], ["La", 0.4416, 0.3241, 0.813], ["O", 0.5173, 0.5988, 0.6257], ["La", 0.6211, 0.6604, 0.5695], ["O", 0.2645, 0.5734, 0.7], ["O", 0.4872, 0.7135, 0.9549], ["O", 0.4633, 0.2693, 0.9579], ["O", 0.2472, 0.2399, 0.4401], ["O", 0.8298, 0.0715, 0.8851], ["Ba", 0.0706, 0.6293, 0.9086], ["O", 0.1549, 0.1259, 0.7156], ["La", 0.3533, 0.8457, 0.9237], ["La", 0.7291, 0.2672, 0.5798], ["O", 0.7718, 0.7697, 0.608], ["O", 0.0291, 0.213, 0.9632], ["La", 0.9608, 0.6353, 0.5859], ["O", 0.5678, 0.6186, 0.8856], ["La", 0.9926, 0.001, 0.9302], ["O", 0.7592, 0.4914, 0.5907], ["O", 0.2733, 0.7269, 0.8729], ["O", 0.5117, 0.9055, 0.8871], ["La", 0.01, 0.4613, 0.7943], ["O", 0.0793, 0.977, 0.8013], ["O", 0.8986, 0.5994, 0.5148], ["O", 0.1567, 0.8334, 0.5067], ["O", 0.9555, 0.4948, 0.4361], ["O", 0.8006, 0.4992, 0.7827], ["O", 0.2884, 0.3272, 0.6505], ["La", 0.8672, 0.9341, 0.8379], ["O", 0.312, 0.7691, 0.435], ["La", 0.1469, 0.7798, 0.8191], ["O", 0.3806, 0.1298, 0.5169], ["La", 0.2017, 0.1427, 0.8287], ["O", 0.5667, 0.0337, 0.7051], ["La", 0.2456, 0.8126, 0.5632], ["O", 0.8925, 0.0474, 0.678], ["O", 0.8752, 0.3785, 0.9884], ["La", 0.6004, 0.0392, 0.77], ["O", 0.5604, 0.8181, 0.7714], ["O", 0.1272, 0.8532, 0.704], ["O", 0.7675, 0.2912, 0.4411], ["O", 0.3891, 0.1017, 0.7916], ["O", 0.9426, 0.4832, 0.8612], ["Ba", 0.3259, 0.9447, 0.7356], ["La", 0.9913, 0.9872, 0.7351], ["O", 0.7899, 0.9755, 0.9606], ["La", 0.2454, 0.238, 0.9323], ["O", 0.8042, 0.9534, 0.7719], ["La", 0.9828, 0.759, 0.4779], ["O", 0.6224, 0.1218, 0.9857], ["O", 0.4402, 0.3825, 0.7417], ["O", 0.1896, 0.6135, 0.5887], ["O", 0.3967, 0.3751, 0.4012], ["O", 0.5054, 0.9557, 0.4409], ["O", 0.7414, 0.7512, 0.837], ["O", 0.7183, 0.3596, 0.6762], ["O", 0.0196, 0.6658, 0.7767], ["Ba", 0.748, 0.0025, 0.4658], ["O", 0.675, 0.0428, 0.6125], ["La", 0.5304, 0.485, 0.9343], ["La", 0.7549, 0.7214, 0.7632], ["La", 0.7265, 0.9298, 0.6669], ["O", 0.1285, 0.6288, 0.9858], ["O", 0.9519, 0.5561, 0.6494]]}, "structure_after_r2scan": {"lattice_angstrom": [[10.88, 0.0, 0.0], [0.0, 10.88, 0.0], [0.0, 0.0, 34.309]], "sites_fractional": [["Si", 0.9816, 0.979, 0.3993], ["Si", 0.2857, 0.2833, 0.3947], ["Si", 0.0176, 0.5413, 0.3962], ["Si", 0.239, 0.7283, 0.3954], ["Si", 0.5248, 0.021, 0.3967], ["Si", 0.7269, 0.2427, 0.3956], ["Si", 0.5057, 0.5039, 0.3951], ["Si", 0.7235, 0.7276, 0.3964], ["Si", 0.1246, 0.3829, 0.3594], ["Si", 0.3751, 0.125, 0.3575], ["Si", 0.1289, 0.8794, 0.3592], ["Si", 0.3732, 0.6211, 0.3555], ["Si", 0.6282, 0.381, 0.3549], ["Si", 0.8736, 0.1236, 0.3594], ["Si", 0.6294, 0.8805, 0.3574], ["Si", 0.8742, 0.6348, 0.3563], ["Si", 0.0002, 0.2514, 0.3194], ["Si", 0.2507, 0.0007, 0.3176], ["Si", 0.0034, 0.7563, 0.3175], ["Si", 0.2485, 0.4998, 0.3164], ["Si", 0.5023, 0.2499, 0.3171], ["Si", 0.7524, 0.0024, 0.317], ["Si", 0.4995, 0.7528, 0.318], ["Si", 0.7555, 0.503, 0.3165], ["Si", 0.125, 0.125, 0.2775], ["Si", 0.375, 0.375, 0.2775], ["Si", 0.125, 0.625, 0.2775], ["Si", 0.375, 0.875, 0.2775], ["Si", 0.625, 0.125, 0.2775], ["Si", 0.875, 0.375, 0.2775], ["Si", 0.625, 0.625, 0.2775], ["Si", 0.875, 0.875, 0.2775], ["Si", 0.0, 0.0, 0.2378], ["Si", 0.25, 0.25, 0.2378], ["Si", 0.0, 0.5, 0.2378], ["Si", 0.25, 0.75, 0.2378], ["Si", 0.5, 0.0, 0.2378], ["Si", 0.75, 0.25, 0.2378], ["Si", 0.5, 0.5, 0.2378], ["Si", 0.75, 0.75, 0.2378], ["Si", 0.125, 0.375, 0.1982], ["Si", 0.375, 0.125, 0.1982], ["Si", 0.125, 0.875, 0.1982], ["Si", 0.375, 0.625, 0.1982], ["Si", 0.625, 0.375, 0.1982], ["Si", 0.875, 0.125, 0.1982], ["Si", 0.625, 0.875, 0.1982], ["Si", 0.875, 0.625, 0.1982], ["Si", 0.0, 0.25, 0.1586], ["Si", 0.25, 0.0, 0.1586], ["Si", 0.0, 0.75, 0.1586], ["Si", 0.25, 0.5, 0.1586], ["Si", 0.5, 0.25, 0.1586], ["Si", 0.75, 0.0, 0.1586], ["Si", 0.5, 0.75, 0.1586], ["Si", 0.75, 0.5, 0.1586], ["Si", 0.125, 0.125, 0.1189], ["Si", 0.375, 0.375, 0.1189], ["Si", 0.125, 0.625, 0.1189], ["Si", 0.375, 0.875, 0.1189], ["Si", 0.625, 0.125, 0.1189], ["Si", 0.875, 0.375, 0.1189], ["Si", 0.625, 0.625, 0.1189], ["Si", 0.875, 0.875, 0.1189], ["Si", 0.9987, 0.0, 0.0792], ["Si", 0.25, 0.2512, 0.079], ["Si", 0.0007, 0.4999, 0.0796], ["Si", 0.2508, 0.7485, 0.0791], ["Si", 0.5, 0.9967, 0.0789], ["Si", 0.7476, 0.2509, 0.0794], ["Si", 0.5018, 0.4936, 0.0781], ["Si", 0.7527, 0.7494, 0.0781], ["Si", 0.1238, 0.3747, 0.0395], ["Si", 0.3731, 0.1243, 0.0401], ["Si", 0.1243, 0.8753, 0.04], ["Si", 0.3709, 0.6153, 0.0397], ["Si", 0.6294, 0.3725, 0.0361], ["Si", 0.8702, 0.1244, 0.0408], ["Si", 0.6218, 0.869, 0.0381], ["Si", 0.8771, 0.6201, 0.0384], ["Si", 0.9739, 0.2713, 0.003], ["Si", 0.2712, 0.9776, 0.0018], ["Si", 0.0226, 0.7286, 0.0016], ["Si", 0.2284, 0.5129, 0.9977], ["Si", 0.5181, 0.2214, 0.0003], ["Si", 0.7283, 0.0179, 0.0012], ["Si", 0.5208, 0.7106, 0.0027], ["Si", 0.7618, 0.4957, 0.995], ["Ba", 0.0213, 0.2781, 0.4488], ["La", 0.5029, 0.0329, 0.5559], ["La", 0.0415, 0.6321, 0.7042], ["O", 0.851, 0.8997, 0.5158], ["Ba", 0.7131, 0.7587, 0.9285], ["O", 0.0364, 0.848, 0.5924], ["La", 0.7139, 0.5594, 0.6549], ["La", 0.4794, 0.735, 0.8369], ["Ba", 0.4813, 0.2779, 0.471], ["La", 0.4212, 0.5972, 0.7452], ["O", 0.2222, 0.0169, 0.9569], ["O", 0.622, 0.5775, 0.7194], ["O", 0.0312, 0.0503, 0.4384], ["O", 0.4653, 0.8131, 0.5325], ["O", 0.6168, 0.228, 0.7912], ["O", 0.6298, 0.3506, 0.8879], ["La", 0.5013, 0.7247, 0.4663], ["O", 0.376, 0.8772, 0.9922], ["O", 0.0981, 0.1377, 0.8889], ["O", 0.3067, 0.7322, 0.7865], ["O", 0.5187, 0.5207, 0.8037], ["O", 0.3059, 0.9972, 0.5937], ["O", 0.5277, 0.5082, 0.4435], ["O", 0.8926, 0.8719, 0.4168], ["La", 0.6564, 0.3738, 0.7422], ["O", 0.6641, 0.1553, 0.5242], ["La", 0.7074, 0.5077, 0.8474], ["O", 0.0302, 0.4086, 0.7262], ["La", 0.2202, 0.3101, 0.7215], ["O", 0.2679, 0.4576, 0.9549], ["O", 0.5986, 0.5824, 0.5107], ["O", 0.7295, 0.7227, 0.4457], ["O", 0.909, 0.1843, 0.5893], ["La", 0.7534, 0.5147, 0.472], ["La", 0.8651, 0.9734, 0.5762], ["O", 0.6139, 0.1435, 0.4083], ["Ba", 0.866, 0.3013, 0.9105], ["O", 0.4931, 0.2399, 0.5883], ["La", 0.3126, 0.5201, 0.6352], ["O", 0.0022, 0.8352, 0.8788], ["O", 0.842, 0.7674, 0.7058], ["Ba", 0.9326, 0.2837, 0.6609], ["O", 0.6336, 0.6074, 0.998], ["Ba", 0.2609, 0.9946, 0.4608], ["O", 0.1223, 0.6417, 0.4113], ["O", 0.6049, 0.635, 0.3908], ["O", 0.1944, 0.3174, 0.7955], ["Ba", 0.5799, 0.118, 0.9021], ["O", 0.753, 0.5121, 0.946], ["O", 0.3451, 0.2228, 0.8729], ["Ba", 0.2581, 0.2211, 0.5751], ["Ba", 0.13, 0.9902, 0.6464], ["Ba", 0.4989, 0.2033, 0.6599], ["O", 0.9741, 0.7784, 0.9594], ["La", 0.4322, 0.3105, 0.8129], ["O", 0.5068, 0.6026, 0.6254], ["La", 0.6116, 0.669, 0.5688], ["O", 0.2577, 0.5597, 0.6984], ["O", 0.4888, 0.7087, 0.9552], ["O", 0.4584, 0.2621, 0.9581], ["O", 0.2491, 0.2366, 0.4385], ["O", 0.8194, 0.0589, 0.8848], ["Ba", 0.0602, 0.6143, 0.9103], ["O", 0.1474, 0.108, 0.7158], ["La", 0.3452, 0.8323, 0.9253], ["La", 0.7088, 0.2724, 0.5785], ["O", 0.768, 0.7658, 0.6094], ["O", 0.0283, 0.2095, 0.9629], ["La", 0.952, 0.6372, 0.5871], ["O", 0.5568, 0.6049, 0.8854], ["La", 0.9893, 0.9916, 0.9309], ["O", 0.7406, 0.4905, 0.5896], ["O", 0.2634, 0.7169, 0.8738], ["O", 0.496, 0.8954, 0.8857], ["La", 0.999, 0.4452, 0.7938], ["O", 0.0736, 0.9565, 0.7992], ["O", 0.8907, 0.6084, 0.5179], ["O", 0.1458, 0.8324, 0.5057], ["O", 0.9516, 0.5037, 0.4372], ["O", 0.7899, 0.4809, 0.7819], ["O", 0.2691, 0.3113, 0.6501], ["La", 0.8569, 0.9212, 0.8386], ["O", 0.3141, 0.7691, 0.4341], ["La", 0.1329, 0.7615, 0.8205], ["O", 0.3625, 0.131, 0.5163], ["La", 0.1914, 0.1273, 0.8288], ["O", 0.5595, 0.0176, 0.7045], ["La", 0.2387, 0.8085, 0.5617], ["O", 0.8899, 0.0333, 0.6738], ["O", 0.8763, 0.376, 0.9874], ["La", 0.5884, 0.0229, 0.7699], ["O", 0.5474, 0.8017, 0.7707], ["O", 0.1224, 0.8346, 0.7036], ["O", 0.7707, 0.2909, 0.439], ["O", 0.3787, 0.0873, 0.7928], ["O", 0.9334, 0.4706, 0.8605], ["Ba", 0.3109, 0.9287, 0.7388], ["La", 0.9756, 0.9617, 0.733], ["O", 0.788, 0.9681, 0.9612], ["La", 0.2403, 0.231, 0.9322], ["O", 0.7931, 0.9449, 0.7725], ["La", 0.9675, 0.7655, 0.478], ["O", 0.6234, 0.1197, 0.9853], ["O", 0.4313, 0.3677, 0.7404], ["O", 0.1833, 0.6137, 0.5909], ["O", 0.3984, 0.3784, 0.4021], ["O", 0.5056, 0.962, 0.4404], ["O", 0.731, 0.7375, 0.8364], ["O", 0.7041, 0.3444, 0.6734], ["O", 0.0079, 0.6498, 0.7761], ["Ba", 0.7479, 0.0245, 0.4651], ["O", 0.667, 0.0371, 0.609], ["La", 0.5268, 0.4759, 0.9359], ["La", 0.7448, 0.7076, 0.7633], ["La", 0.7193, 0.9186, 0.6647], ["O", 0.1297, 0.6261, 0.9862], ["O", 0.9367, 0.5456, 0.6495]]}, "definitions": "The barrier for holes is the channel's valence edge less the insulator's, and that for electrons is the insulator's conduction edge less the channel's. By our own rule, the glass's valence edge passes over one filled level for every 20 anions, which in oxides usually puts it 0.2 to 0.7 eV under the highest, and with nitrogen can put it further. Its conduction edge passes over up to as many empty levels that are spread over fewer than ten atoms.", "run_times": ["r²SCAN and HSE06 on the channel's crystal in our DFT code (8 atoms): 26 s on 16 vCPUs (Intel Xeon).", "melt, quench and vibrations of the glass with PET-MAD, 6 runs (94 atoms): 910 to 2,899 s each on 4 vCPUs (AMD EPYC, Intel Xeon).", "r²SCAN relaxation of the glass in our DFT code, 6 runs (94 atoms): 314 to 965 s each on 16 vCPUs (AMD EPYC, Intel Xeon).", "levels of the glass in our DFT code, once with HSE06 and twice with dielectric-dependent PBE0, 6 runs (94 atoms): 373 to 571 s each on 16 vCPUs (AMD EPYC, Intel Xeon).", "melt and quench of the insulator on the channel with PET-MAD, 10 runs (205 atoms): 444 to 1,368 s each on 16 vCPUs (AMD EPYC, Intel Xeon).", "r²SCAN relaxation of the stack in our DFT code, 10 runs (205 atoms): 143 to 849 s each on 16 vCPUs (AMD EPYC, Intel Xeon)."]}